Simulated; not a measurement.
{"formula": "C13H8Br2ClN3O2", "space_group": "P-1", "property": "spin–orbit splittings at the band edges", "method": {"name": "r²SCAN with spin–orbit coupling", "program": "dft", "known_error": "In our tests on 11 semiconductors with no atom heavier than tellurium, r²SCAN's split-off energies were typically 5% under the measured ones (in Carrier and Wei, arXiv:cond-mat/0403409), while its gaps are usually too narrow, and its spin splittings have had only one test against measurement (Sakano et al., arXiv:1205.3005)."}, "notes": ["The bands, and so the gap, were made self-consistent with spin–orbit coupling, with no atom moved.", "The crystal has an inversion, which with time reversal keeps every level twofold, so no band's spins are split.", "Coordinates of k are in the reciprocal axes of the conventional cell.", "The remaining notes are on the crystal's structure and ground state.", "In a crystal of molecules, the gap in r²SCAN+rVV10 was typically 35 to 45% narrower than by G₀W₀ in our tests."], "structure": {"cell": {"a": 4.928, "b": 7.693, "c": 18.483, "alpha": 103.15, "beta": 91.17, "gamma": 98.11}, "sites": [["C", "2i", 0.0024, 0.28, 0.259], ["C", "2i", 0.0339, 0.23, 0.9314], ["C", "2i", 0.0423, 0.745, 0.6146], ["C", "2i", 0.1056, 0.2775, 0.8089], ["C", "2i", 0.106, 0.7686, 0.8172], ["C", "2i", 0.1389, 0.259, 0.0094], ["C", "2i", 0.1436, 0.7914, 0.6875], ["C", "2i", 0.1423, 0.836, 0.2131], ["C", "2i", 0.195, 0.3094, 0.8826], ["C", "2i", 0.1961, 0.3778, 0.408], ["C", "2i", 0.2102, 0.8817, 0.0975], ["C", "2i", 0.2536, 0.3985, 0.2799], ["C", "2i", 0.3391, 0.4503, 0.3554], ["H", "2i", 0.223, 0.3366, 0.7693], ["H", "2i", 0.257, 0.7594, 0.9516], ["H", "2i", 0.2677, 0.4175, 0.4659], ["H", "2i", 0.3095, 0.8496, 0.83], ["H", "2i", 0.3332, 0.8832, 0.7045], ["H", "2i", 0.3385, 0.9516, 0.0627], ["H", "2i", 0.3067, 0.4053, 0.1799], ["H", "2i", 0.3866, 0.3961, 0.9036], ["O", "2i", 0.3872, 0.2928, 0.0269], ["O", "2i", 0.4059, 0.4613, 0.2299], ["N", "2i", 0.0443, 0.283, 0.133], ["N", "2i", 0.0524, 0.7566, 0.9394], ["N", "2i", 0.2976, 0.9155, 0.1688], ["Br", "2i", 0.2352, 0.8428, 0.5416], ["Br", "2i", 0.346, 0.3746, 0.6143], ["Cl", "2i", 0.2587, 0.8787, 0.305]], "relaxed_in": "r²SCAN+rVV10", "starting_structure": "a measured one from the Crystallography Open Database"}, "values": {"r²SCAN_gap_without_the_coupling_eV": 2.2, "r²SCAN_gap_with_the_coupling_eV": 2.19, "valence_top_at": "near k = (0.35, 0.38, 0.15)", "conduction_bottom_at": "zone-boundary point k = (0.5, 0, 0)", "valence_spin_splitting_meV": 0, "valence_spin_splitting_coefficient_α_eV_Å": 0, "conduction_spin_splitting_meV": 0, "conduction_spin_splitting_coefficient_α_eV_Å": 0}, "ground_state": {"method": "r²SCAN+rVV10", "program": "dft", "energy_above_hull_meV_per_atom": 326, "magnetic_order": "none"}, "notes_on_the_results": {"notes": ["Without the coupling, neither edge is a threefold level that lies clear of the other bands, so no split-off energy is given.", "The remaining notes are on the crystal's structure and ground state.", "Its volume ends 6% smaller than in the measured structure from which it began. The calculation leaves out thermal and zero-point expansion."]}, "run_times": {"this_property": ["r²SCAN single point, 2 runs (58 atoms): 8 s (18 k-points) and 55 s (64 k-points) on 16 vCPUs (Intel Xeon).", "r²SCAN single point with band energies, 3 runs (58 atoms, 18 k-points): from 15 s (bands at 45 k-points) to 38 s (bands at 52 k-points) on 16 vCPUs, summing to 89 s.", "r²SCAN+SOC single point with band energies (58 atoms, 18 k-points, with a search for the band edges over many further k-points): 50 s on 16 vCPUs (Intel Xeon).", "Together these used 54 vCPU-minutes."]}}